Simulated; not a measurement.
{"formula": "Rb2PbBr6", "space_group": "Fm-3m", "property": "relaxed structure and formation energy", "method": {"name": "r²SCAN+rVV10", "program": "our DFT code"}, "notes": ["A learned potential took the relaxation's first steps, and DFT finished it. No distortion of lower symmetry was looked for, except any that an order of spins or orbitals brings, so the crystal may be unstable against one.", "The values with spin–orbit coupling rest on a further run, with no atom moved. All the others leave it out. In our tests on six compounds, our DFT code and VASP differed by 0.01 eV per atom on average in the coupling's effect on the formation energy.", "The hull is built from a list of measured and predicted phases of these elements, in the same method. Most of those were relaxed by a learned potential and then loosely by DFT, which in a few left the potential's cell as it was.", "Without spin–orbit coupling, which lowers free atoms of Tl, Pb, Bi and Po, the cohesive energy is too high.", "The formation energy is relative to bcc Rb, fcc Pb and solid Br₂.", "Our list of phases has no other structure of this formula, so none was compared."], "caution": "Some of these results are doubtful; see the notes after them.", "values": {"formation_energy_eV_per_atom": -1.25, "energy_above_hull_meV_per_atom": 32, "cohesive_energy_eV_per_atom": 2.77, "band_gap_eV": 0.36, "gap_is_direct": true, "least_direct_gap_eV": 0.36, "density_g_per_cm3": 4.65, "volume_Å3_per_atom": 34.03, "magnetic_order": "none", "formation_energy_with_spin_orbit_eV_per_atom": -1.231, "band_gap_with_spin_orbit_eV": 0.33, "least_direct_gap_with_spin_orbit_eV": 0.33, "dimensions_of_bonding": 3, "is_polar": false, "nearest_neighbours_Å": {"Pb–Br": 2.7, "Rb–Br": 3.78}, "neighbours": {"Rb": "12 Br at 3.78 Å [RbBr₁₂ cuboctahedron]", "Pb": "6 Br at 2.70 Å [PbBr₆ octahedron]", "Br": "1 Pb at 2.70 Å and 4 Rb at 3.78 Å"}, "lowest_mixture_of_other_formulas": [{"formula": "RbBr3", "space_group": "Pnma", "share_of_atoms": 0.444, "formation_energy_eV_per_atom": -1.063, "structure_is_by_analogy": true}, {"formula": "RbPb2Br5", "space_group": "I4/mcm", "share_of_atoms": 0.381, "formation_energy_eV_per_atom": -1.324, "structure_is_from": "the Materials Project"}, {"formula": "Rb4PbBr6", "space_group": "R-3c", "share_of_atoms": 0.175, "formation_energy_eV_per_atom": -1.75, "structure_is_from": "the Materials Project"}], "energy_above_that_mixture_meV_per_atom": 32}, "structure": {"cell": {"a": 10.7}, "sites": [["Rb", "8c", 0.25, 0.25, 0.25], ["Pb", "4a", 0, 0, 0], ["Br", "24e", 0.2526, 0, 0]], "relaxed_in": "r²SCAN+rVV10", "before_relaxation": {"source": "a calculated one from the Alexandria database", "space_group": "Fm-3m", "cell": {"a": 11.075}, "sites": [["Rb", "8c", 0.25, 0.25, 0.25], ["Pb", "4a", 0, 0, 0], ["Br", "24e", 0.2479, 0, 0]]}}, "notes_on_the_results": {"notes": ["With a gap as narrow as this crystal's, r²SCAN+rVV10 can put the wrong valley lowest, as it does in Ge.", "The relaxed crystal is itself among the listed phases, one built by analogy with a form of Rb₂SnBr₆.", "No moments survive from a start with parallel spins.", "The band gap is direct, at Γ.", "Spin–orbit coupling changes the gap by at most a third, and on average narrows the direct gaps by under a third of the least one, so the bands are taken not to be inverted by it.", "In r²SCAN+rVV10, a gap as narrow as this crystal's is often half the real one, or less."], "on_the_method": {"known_error": "On compounds with a large volume per atom in our tests, it missed measured formation enthalpies by 0.06 eV per atom and volumes by 1.7% on average. Its competing phases and elements may have used any of our builds. Put on one zero, their energies agreed within 0.13 meV per atom in nine of ten, but about one magnetic run in fifty ended in another state."}}, "run_times": {"relaxation_and_ground_state": ["The learned potential PET-MAD, first guess at the structure, which DFT may not use (9 atoms): 13 s on 4 vCPUs (AMD EPYC).", "Our DFT code, r²SCAN+rVV10 single point, 5 runs (9 atoms): from 4 s (4×4×4 k-mesh) to 39 s (4×4×4 k-mesh, spin-polarised, light settings) on 4 vCPUs (Intel Xeon), summing to 76 s.", "Our DFT code, r²SCAN+rVV10 relaxation (9 atoms, 4×4×4 k-mesh, 6 steps): 13 s on 4 vCPUs (Intel Xeon).", "Our DFT code, r²SCAN+rVV10 single point with band energies, 2 runs (9 atoms, 4×4×4 k-mesh): 7 s (bands at 2 k-points) and 18 s (bands at 32 k-points) on 4 vCPUs (Intel Xeon).", "Our DFT code, r²SCAN+rVV10+SOC single point with band energies, 2 runs (9 atoms, 4×4×4 k-mesh): 6 s (bands at 6 k-points) and 6 s (with a search for the band edges over many further k-points) on 16 vCPUs (Intel Xeon).", "Together these used 12 vCPU-minutes."]}}